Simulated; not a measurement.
{"formula": "SmHIBr", "space_group": "R3m", "property": "band gap", "method": {"name": "HSE06, without phonons or spin–orbit coupling, but for the values that name the coupling", "program": "our DFT code"}, "notes": ["HSE06's band edges were sought on its k-mesh, at points where the ground state's bands lie at or near their edges, and where its own levels pointed to a narrower gap. So a place that symmetry doesn't fix is usually taken from those bands, and is only rough.", "Real 4f levels can lie within the gap, and absorb light below it.", "Coordinates of k are in the reciprocal axes of the conventional cell.", "The remaining notes are on the crystal's structure and ground state.", "Sm is calculated as trivalent, with its 4f electrons held in the core, so their moment and levels are left out. Its PAW file is pslibrary's, regenerated with an added f projector that was set by agreement with VASP.", "Sm's empty 4f level may really lie below the conduction band, and narrow the gap.", "The ground state's values with spin–orbit coupling are our DFT code's without it, plus the changes that VASP finds in r²SCAN, since our DFT code can't add it with our PAW files that hold 4f electrons in the core."], "caution": "The crystal's structure or ground state is in some doubt; see the notes after the results.", "values": {"band_gap_eV": 4.06, "gap_type": "indirect", "valence_top_at": "near k = (0.02, 0.05, 1.48)", "conduction_bottom_at": "near k = (0.12, 0.12, 0)", "least_direct_gap_eV": 4.28, "least_direct_gap_at": "zone-boundary point k = (0, 0, 1.5)", "band_gap_with_spin_orbit_eV": 3.83, "least_direct_gap_with_spin_orbit_eV": 4.05}, "structure": {"cell": {"a": 3.984, "c": 22.15}, "sites": [["Sm", "3a", 0, 0, 0], ["H", "3a", 0, 0, 0.3347], ["I", "3a", 0, 0, 0.7645], ["Br", "3a", 0, 0, 0.581]], "relaxed_in": "r²SCAN+rVV10", "starting_structure": "a calculated one from the Alexandria database"}, "ground_state": {"method": "r²SCAN+rVV10", "program": "our DFT code", "energy_above_hull_meV_per_atom": 5, "band_gap_eV": 3.56, "band_gap_with_spin_orbit_eV": 3.32, "magnetic_order_without_4f_moments": "none"}, "notes_on_the_results": {"notes": ["The gap with spin–orbit coupling is HSE06's, less the 0.23 eV that the coupling takes from the gap in VASP's r²SCAN on this structure. That is only an estimate, and may be too wide, since VASP's band edges weren't searched for. The least direct gap with it is estimated in the same way. The coupling can't be added in our DFT code, since our PAW files with 4f electrons in the core are only scalar-relativistic.", "The remaining notes are on the crystal's structure and ground state.", "The ground state's band edges weren't searched for again with spin–orbit coupling, so its gap with that may be too wide."], "on_the_method": {"known_error": "In our tests on ten ionic halides to which it gave 4 to 6 eV, HSE06 was 1.1 to 2.6 eV narrower than the measured band gap."}}, "run_times": {"this_property": ["Our DFT code, HSE06 single point with band energies (4 atoms, 50 k-points, bands at 3 k-points): 29 s on 16 vCPUs (Intel Xeon)."]}}